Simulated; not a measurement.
{"title": "H• breaking the Si–Ge back bond of (*Ge)₂(*GeCl)SiCl, from the Si side, on Si₀.₅Ge₀.₅(100)-(2×1), with one Cl on each dimer atom, at site 4", "sort": "a radical's attack on a back bond", "process": "chemical etching, by neutral molecules or atoms in a vacuum, with no ions, light or solvent", "equation": "(*Ge)₂(*GeCl)SiCl + H(g) → (*Ge)(*GeCl)SiHCl + *Ge•", "notation": "A star marks an atom that is bound to the rest of the solid, a dot a dangling bond, and (g) one molecule or atom in the gas.", "surface": "Si₀.₅Ge₀.₅(100)-(2×1), with one Cl on each dimer atom.", "molecules": ["H, hydrogen atom"], "series": [{"series": "A radical breaks one of a surface atom's bonds (the surface: Si₀.₅Ge₀.₅(100)-(2×1), with one Cl on each dimer atom; the site: 4; the bond: to *Ge (a back bond); the atom's end groups: Cl; the atom's bonds to the solid: 3; the atom that the radical attacks: the reacting one)", "what_changes": "the etchant", "here": "H"}, {"series": "A radical breaks one of a surface atom's bonds (the etchant: H; the surface: Si₀.₅Ge₀.₅(100)-(2×1), with one Cl on each dimer atom; the site: 4; the atom's end groups: Cl; the atom's bonds to the solid: 3; the atom that the radical attacks: the reacting one; the kind of bond: one to the solid)", "what_changes": "the bond", "here": "to *Ge (a back bond)"}, {"series": "A radical breaks one of a surface atom's bonds (the etchant: H; the atom's end groups: Cl; the atom's bonds to the solid: 3; the atom that the radical attacks: the reacting one; the kind of bond: one to the solid)", "what_changes": "the surface and its site, and where an atom has unlike bonds the one that breaks", "here": "Si₀.₅Ge₀.₅(100)-(2×1), with one Cl on each dimer atom; site 4; (*Ge)₂(*GeCl)SiCl; bond to *Ge (a back bond)"}, {"series": "A radical breaks one of a surface atom's bonds (the etchant: H; the surface: Si₀.₅Ge₀.₅(100)-(2×1), with one Cl on each dimer atom; the site: 4; the atom's end groups at first: Cl; the atom that the radical attacks: the reacting one; the kind of bond: one to the solid; the earlier steps' gas: Cl₂)", "what_changes": "the number of earlier steps on that atom, and where an atom has unlike bonds the one that breaks", "here": "0, (*Ge)₂(*GeCl)SiCl, bond to *Ge (a back bond)"}, {"series": "A radical breaks one of a surface atom's bonds (the etchant: H; the surface: Si₀.₅Ge₀.₅(100)-(2×1), with one X on each dimer atom; the site: atom 53, (*Ge)₂(*GeX)SiX; the bond: to *Ge (a back bond); the atom's end groups: X; the atom's bonds to the solid: 3; the atom that the radical attacks: the reacting one)", "what_changes": "the halogen X", "here": "Cl"}], "method": {"slab": "The slab was cut from the bulk crystal, with 7 atomic layers and an H-capped back. The lowest 2 layers and their H are held. For this record DFT relaxed all but the 32 held atoms of the slab's 80 (Ge₂₈Si₂₈H₁₆Cl₈), in a periodic cell of 11.07 by 11.07 Å at 90° (1.22 nm²) that is 27.5 Å high. The cell's sides and the held atoms' places were set beforehand, with our DFT code, another plane-wave PAW code.", "dft": "Plane-wave PAW DFT in VASP 6.6.1, with a cutoff of 500 eV, a 2×2 mesh of k-points shifted from Γ by 0.5 and 0.5 of a step, Gaussian smearing of 0.01 eV and a dipole correction. Each gas is one molecule in a box, at the same cutoff. The PAW datasets are VASP's Cl_h, Ge_GW, Ge_d, H_GW and Si, whose projectors are applied in real space on slabs. Of an element's two, the one with the d shell as valence is for its atoms in the bonds that the search named, those that leave, those bound to N, O or F before the step, and a gas's. Structures were converged on r²SCAN+rVV10's own forces, to 0.03 eV/Å unless a doubt says otherwise, by our optimiser, in which a learned potential only chooses the next point. Each energy is then a single point from a fresh start, with its total moment held at a whole number. Where a closed shell on a slab had orbitals that polarise easily, or a narrow gap, a start with opposed moments was tried too, and a triplet if that won, if the gap was narrow or, in r²SCAN+rVV10, if one atom had filled and empty levels close together. A molecule with a small gap was tried at other total moments. Other methods began from r²SCAN+rVV10's moments, and on a slab kept an open shell's total. The lowest state is given, and that search can miss a lower one. The values in HSE06-D3(BJ), rev-vdW-DF2 and RPBE are such single points on r²SCAN+rVV10's structures, and not those methods' own minima or saddles. RPBE has no dispersion term, so can put a state that dispersion binds, as it does a large adsorbed molecule, far too high. Short launches in RPBE start each run, seed its spins, and print the charges of r²SCAN+rVV10's orbitals, which they then hold still. Their energies and forces, of which VASP can warn, aren't used. HSE06's exact exchange is on VASP's coarser grid (PRECFOCK = Fast), which by an estimate puts about 1% of such cases off by 0.02 to 0.05 eV, or over 10% of a small value.", "search": "Paths were searched with the potential PET-MAD (PET-MAD-S 1.6, learned from r²SCAN without spin), with D3(BJ) added. From 2 choices of reacting atoms it relaxed 80 poses with the bonds half made, tried to climb from 8 of them to saddles, and drove the bonds from 26 other starts, and found 0 paths. The lowest paths, if any, were then tried in DFT. A lower path, or another reaction altogether, may exist. Any barrier between the gas and the path's start wasn't searched for in DFT. Beside those counts, a second search from 27 new starts, with another learned potential, offered DFT one further path. Paths that begin after some other reaction were refused. The lowest product was also sought by a second search, from new starts. Products with no other broken bond were also sought from every side of the bond. The searches for paths gave DFT none of this step. In a further try DFT led the etchant to the bond along 5 open lines, which PET-MAD had helped to choose. On a line, one of the etchant's atoms was held near points 0.2 Å apart while the rest relaxed roughly, and was then let go. Saddles were sought freely from the humps of any line that ended as asked. Of 5 starts, 2 gave the step's new bonds with no other change, and 3 took the etchant to another atom or bond. The path that is given came from that try.", "zero_point_terms": "They are harmonic, from the vibrations of 9 atoms at and around the reacting bonds, with all the others held. DFT's are from central differences of 0.03 Å, which soften the turning of an X–H, so that a free H₂'s or HF's reads up to about 200i cm⁻¹. "}, "known_errors": ["For five abstractions of H from silanes and germane by H or Br atoms in the gas, whose measured activation energies are 0.03 to 0.22 eV, r²SCAN+rVV10 and HSE06-D3(BJ) gave no barrier, and CCSD(T) on r²SCAN+rVV10's paths was 67% too low, so all missed our mark. The highest step of one atom's removal didn't predict the measured activation energies of eight whole etches of Si and SiO₂, and missed our mark. Three of those, all by halogens or their atoms, had a stage for which no path to a stable product was found, and the other five were off by 0.8 eV on average (about 80%). These checks, and any counts of repeated searches, are from calculations in our DFT code, another code. The quickest 26 of 28 steps that were searched afresh in both codes had the same sort of outcome, though in one a search found only a part of the path. Their r²SCAN+rVV10 barriers and other energies differed by a mean 0.018 eV (under 2%), and by at most 0.05 eV but for two reaction energies (0.13 and 0.28 eV), whose searches probably found different products. The other 2 weren't compared.", "In a random 44 steps with a whole barrier, a harder search from another seed moved that by a mean 0.04 eV (3%), and lowered no highest saddle by over 0.05 eV, but in two it found only a barrier 0.3 or 0.5 eV (5 or 48%) higher. Of eight with a partial or stray path, it lowered one by 1.05 eV (75% of those barriers' mean). Of 11 with no barrier, it gave a saddle in one. ", "Energies are electronic ones, extrapolated to no smearing, with no zero-point, thermal or entropy terms and no spin–orbit coupling. They hold for this slab and coverage, and the slab's size wasn't varied for this case."], "doubts": ["Semilocal DFT spreads an unpaired electron too widely, which usually lowers a radical's barriers, and can remove them.", "The alloy is one random arrangement, with each layer half Ge and every dimer Si–Ge, whereas Ge gathers at a real face."], "reacting_bonds": {"mechanism_searched": "The radical binds to the reacting Si atom, and the bond parts. An attack on the bond's other atom is another step.", "site_and_mechanism": "directly", "bonds_to_form": ["Si53–H81"], "bonds_to_break": ["Si53–Ge45"]}, "outcome": "No barrier was found along this path. DFT followed it to the reacted state. It starts 0.07 eV below the reactants apart, with the gas's nearest atom 3.0 Å from one of the surface's. The etchant was led in along one line, and was let go 1.9 Å from the atom at which it was aimed. From any point to a later one the energy rose by no more than 0.01 eV. A free etchant may well be drawn to another atom first.", "values": [{"quantity": "barrier from the path's start to its end", "definition": "No saddle was found, in r²SCAN+rVV10. The other methods didn't test that.", "eV": {"r²SCAN+rVV10": 0.0}}, {"quantity": "reaction energy", "definition": "The energy of the path's end less that of the reactants apart. It's negative where the step releases energy. The product is the minimum in which this path ends, and may not be the lowest.", "eV": {"r²SCAN+rVV10": -1.13, "HSE06-D3(BJ)": -1.03, "rev-vdW-DF2": -1.27, "RPBE": -0.92}, "agreement": "The slab's 3 methods with dispersion agree on the sign, and span 0.24 eV, or 21% of r²SCAN+rVV10's value. RPBE, without dispersion, has the same sign as r²SCAN+rVV10.", "zero_point_term_to_add_eV": {"r²SCAN+rVV10": 0.2}}], "notes": ["A separate search over sites and conformers found no product of this equation alone that lies more than 0.05 eV below this path's."], "states": {"about": "All of these are r²SCAN+rVV10's, unless a key names another method. An atom's number is its place in the cell, and a bonded neighbour is any atom within about 1.3 times the sum of the covalent radii, which at a saddle can be a mere contact. Energies count from the surface before the step, with any arriving gas far away. Stiff vibrations are the harmonic ones above 1300 cm⁻¹, of the atoms around the reacting bonds alone. An atom's moment is that within its Voronoi cell. A slab's gap and edges are those of the whole thin slab at its k-points, surface states and underside included, so they aren't the material's own. Those points omit Γ, so they can overstate even the slab's gap, and serve only to compare states. The dipole is the whole cell's, and is positive where its positive end is on top. Bader's charges are left out where their basins were doubtful, and on a slab with covalent bonds between like atoms, where their signs can mislead. Hirshfeld's are on another scale, and are usually several times smaller. ", "in_order": [{"state": "the surface before the step", "is": "a minimum", "lengths_Å": {"Si53–Ge45": 2.39}, "bonded_neighbours_Å": {"Ge45": "Si53 2.39, Si37 2.41, Si40 2.43, Ge52 2.45", "Si53": "Cl77 2.04, Ge46 2.38, Ge45 2.39, Ge50 2.46"}, "hirshfeld_charges_e": {"Ge45": -0.02, "Si53": 0.11}, "gap_eV": {"r²SCAN+rVV10": 1.48, "HSE06-D3(BJ)": 1.89}, "band_edges_from_the_vacuum_eV": {"r²SCAN+rVV10": {"highest_filled": -6.31, "lowest_empty": -4.82}, "HSE06-D3(BJ)": {"highest_filled": -6.6, "lowest_empty": -4.71}}, "dipole_e_Å": -0.9}, {"state": "the arriving gas", "is": "an atom of H", "bonded_neighbours_Å": {"H81": "none"}, "hirshfeld_charges_e": {"H81": 0.0}, "moments_muB": {"molecule": 1.0, "H81": 1.0}}, {"state": "the path's start", "is": "no minimum, but the outer end of the line along which the etchant was led", "energy_eV": -0.07, "lengths_Å": {"Si53–H81": 4.13, "Si53–Ge45": 2.39}}, {"state": "the path's end", "is": "a minimum", "energy_eV": -1.13, "lengths_Å": {"Si53–H81": 1.49, "Si53–Ge45": 3.41}, "stiff_vibrations_per_cm": [2179], "bonded_neighbours_Å": {"Ge45": "Si37 2.40, Si40 2.41, Ge52 2.46", "Si53": "H81 1.49, Cl77 2.05, Ge46 2.41, Ge50 2.42", "H81": "Si53 1.49"}, "hirshfeld_charges_e": {"Ge45": 0.01, "Si53": 0.16, "H81": -0.08}, "moments_muB": {"cell": 1.0, "Ge45": 0.51}, "gap_eV": {"r²SCAN+rVV10": 0.5, "HSE06-D3(BJ)": 0.84}, "dipole_e_Å": -0.89}]}, "structures": {"about": "Positions in Å of the reacting groups and the atoms that hold them, with the vacuum along +z. The minima and saddles are r²SCAN+rVV10's. The slab is periodic in its plane, so two bonded atoms may be printed a cell apart.", "the path's start": "Si37 8.28 5.54 12.38; Si40 11.10 2.77 12.56; Ge45 9.65 4.23 13.86; Ge46 12.36 6.96 13.92; Ge50 8.81 7.78 15.09; Ge52 7.76 3.33 15.13; Si53 10.55 6.04 15.15; Cl77 11.01 5.54 17.07; H81 11.10 8.09 18.68", "the path's end": "Si37 8.30 5.54 12.38; Si40 11.11 2.74 12.54; Ge45 9.68 4.20 13.82; Ge46 12.30 6.95 14.00; Ge50 8.72 7.87 15.14; Ge52 7.80 3.33 15.13; Si53 10.75 6.75 15.83; Cl77 10.71 5.03 16.94; H81 11.22 7.79 16.79"}, "run_times": ["search for the step's paths with the learned potential PET-MAD and D3(BJ), 2 runs (81 atoms): 1,400 to 2,028 s each on 16 vCPUs (AMD EPYC).", "starts for a second search with the learned potential PET-MAD and D3(BJ), 2 runs (81 atoms): 119 to 129 s each on 8 vCPUs (AMD EPYC).", "searches for saddles and their ends with a learned potential, and not DFT, 2 runs (81 atoms): 51 to 72 s each on one shared H100.", "single points on a second search's paths with the learned potential PET-MAD and D3(BJ), 2 runs (81 atoms): 30 to 34 s each on 4 vCPUs (AMD EPYC).", "search for the lowest product with the learned potential PET-MAD and D3(BJ), 2 runs (81 atoms): 151 to 186 s each on 16 vCPUs (AMD EPYC, Intel Xeon).", "search for open lines to the bond with the learned potential PET-MAD and D3(BJ) (81 atoms): 157 s on 16 vCPUs (AMD EPYC).", "first guesses at the step's saddles with the learned potential PET-MAD and D3(BJ) (81 atoms): 134 s on 16 vCPUs (AMD EPYC).", "relaxations with a learned potential, and not DFT (81 atoms): 6 s on one shared H100.", "checks of the proposed structures with the learned potential PET-MAD and D3(BJ) (81 atoms): 16 s on 8 vCPUs (AMD EPYC).", "search for an intact product with the learned potential PET-MAD and D3(BJ) (81 atoms): 262 s on 16 vCPUs (AMD EPYC).", "single points of a molecule or a capped cluster in HSE06-D3(BJ), ωB97M-V, r²SCAN+rVV10, in a triple-zeta basis, in PySCF (1 atoms): 7 s on 8 vCPUs (Intel Xeon)."]}